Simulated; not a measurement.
{"series": "The size of Rh on a site of Co in metals", "what_changes": "the host", "about": "These values are gathered from the members' own records, and the series may have further members that aren't given here. A pair of members is compared in the methods that have both. The methods disagree on it if two put it in opposite orders, each by more than any stated margin, and it's otherwise too close to tell if one is within that margin. Signs are counted likewise. A percentage is null where the mean size is within the margin. Agreement between methods doesn't show that they're right.", "quantities": [{"quantity": "the relaxation volume, in Å³", "methods_and_checks": ["Plane-wave PAW DFT, from supercells' stresses, with each method on its own lattice. On about 4×4×4 k-points the main method (PBEsol, or RPBE in Fe, Co and Ni) missed 63 measured volumes of solutes and vacancies in elemental metals by just over 25% of their mean size on average, with every clear sign right, which narrowly fails a mark that was set beforehand. It was worst in iron and for both vacancies that were checked, whose contractions came out about twice the measured ones. No compound was checked. The series' departures from straight lines depend on the k-mesh, and are unsure."], "members": [{"member": "B20 CoSi", "PBEsol": 5.1, "r²SCAN": 5.3, "RPBE": 5.3}, {"member": "fluorite-type CoSi2", "PBEsol": 6.7, "r²SCAN": 6.9, "RPBE": 6.9}], "agreement": {"margin": 0.7, "all methods": {"on_each_member's_sign": {"agree": 2, "disagree": 0}, "on_each_pair's_order": {"agree": 1, "disagree": 0}}, "r²SCAN against PBEsol": {"on_each_member's_sign": {"agree": 2, "disagree": 0}, "on_each_pair's_order": {"agree": 1, "disagree": 0}, "mean_difference": 0.2, "mean_absolute_difference_as_percent_of_the_mean_size": 3.4, "mean_absolute_difference_in_changes_between_members_as_percent_of_their_mean_size": 0.0}, "RPBE against PBEsol": {"on_each_member's_sign": {"agree": 2, "disagree": 0}, "on_each_pair's_order": {"agree": 1, "disagree": 0}, "mean_difference": 0.2, "mean_absolute_difference_as_percent_of_the_mean_size": 3.4, "mean_absolute_difference_in_changes_between_members_as_percent_of_their_mean_size": 0.0}}}]}